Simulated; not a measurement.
{"formula": "Ce6TaO12", "space_group": "R-3", "property": "electric field gradients and quadrupole couplings", "method": {"name": "r²SCAN+U (U = 1 eV on Ce)", "program": "dft", "known_error": "In our tests on 74 crystals, none a known magnet or with a U, 83 quadrupole couplings lay typically 10% from the measured ones, but small ones can be far off, and in four salts with nearly degenerate d orbitals Fe's Mössbauer splittings were mostly 1.6 to 3 times too large."}, "notes": ["The gradients are for atoms at rest. Vzz is the tensor's principal value of largest size. A coupling is the size of eQVzz/h, for the isotope's tabulated quadrupole moment Q (Stone, IAEA, INDC(NDS)-0833, 2021). A site's number counts its element's sites in the structure's order.", "Spin–orbit coupling is left out, which can move the gradients at and beside Ce and Ta. In our tests it moved some heavy elements' by next to nothing, and Bi's in Bi₂Se₃ by over half.", "The gradients are those of the magnetic state, whose order, uneven filling of the orbitals or slight distortion can give a site a gradient or an asymmetry that the structure's symmetry forbids. Where it makes a site's atoms differ, the largest is given. An NQR line leaves out the hyperfine field of that order, which would split it.", "The remaining notes are on the crystal's structure and ground state.", "r²SCAN+U can choose the wrong magnetic order, or give one to a crystal that really has none."], "caution": "Some of these results are doubtful; see the notes after them.", "structure": {"cell": {"a": 10.168, "c": 9.719}, "sites": [["Ce", "18f", 0.0483, 0.2567, 0.6525], ["Ta", "3a", 0, 0, 0], ["O", "18f", 0.0355, 0.2251, 0.402], ["O", "18f", 0.0398, 0.1855, 0.8916]], "relaxed_in": "r²SCAN+U (U = 1 eV on Ce)", "starting_structure": "a calculated one from the Alexandria database"}, "values": {"sites": {"Ce": {"Vzz_1e21_V_per_m2": null}, "Ta": {"Vzz_1e21_V_per_m2": 21.6, "asymmetry": 0.0, "isotope": "181Ta", "quadrupole_coupling_size_MHz": 1657, "highest_NQR_line_MHz": 355}, "O1": {"Vzz_1e21_V_per_m2": 1.73, "asymmetry": 0.79, "Vzz_axis": "at 85° to its shortest bond (to Ce)", "isotope": "17O", "quadrupole_coupling_size_MHz": 1.07, "highest_NQR_line_MHz": 0.294}, "O2": {"Vzz_1e21_V_per_m2": 1.3, "asymmetry": 0.34, "Vzz_axis": "at 51° to its shortest bond (to Ta)", "isotope": "17O", "quadrupole_coupling_size_MHz": 0.804, "highest_NQR_line_MHz": 0.236}}}, "ground_state": {"method": "r²SCAN+U", "program": "dft", "energy_above_hull_meV_per_atom": 0, "magnetic_order": "ferromagnetic", "kind_of_order_is_decided_in_this_method": false}, "notes_on_the_results": {"notes": ["In 10²¹ V/m², Vzz comes out as −15.9 (asymmetry 0.56) at Ce. That isn't given as a value, since the f shell may be partly filled, and this calculation can't be relied on for which of its orbitals are filled.", "By Löwdin's projections, O1's p orbital along the axis of Vzz holds 1.63 electrons, and the two across it 1.64 each on average; O2's p orbital along the axis of Vzz holds 1.65 electrons, and the two across it 1.66 each on average. These counts move charge from anions to cations, so they compare only between sites with like neighbours, and to about 0.03 electron. In our tests an imbalance of under 0.2 electron followed the gradient poorly.", "At Ta, a coarser mesh of k-points may change the gradient by up to a quarter, or by 0.04 × 10²¹ V/m² where it is small.", "The remaining notes are on the crystal's structure and ground state.", "One compound that might be among its lowest competing phases, Ce₁₆O₂₇ (from the Materials Project, space group P1, with 86 atoms in its primitive cell), went uncalculated, so the energy above the hull may be too low.", "The magnetic order is undecided, since the lowest states are too close to rank with confidence.", "The electrons with a U may settle in several states, and this is the lowest that a search found in this cell.", "The ground state's Fermi level lies less than 0.1 eV below a gap of about 1.3 eV, with 1 hole between them for every 19 atoms.", "The crystal comes out as a metal with its U, which suits insulators: a U favours moments, and an order of charges or orbitals that would open a gap can be missed."]}, "run_times": {"this_property": ["r²SCAN+U single point with electric field gradients, 2 runs (19 atoms, spin-polarised): 2.2 min (320 k-points) and 4.4 min (800 k-points) on 16 vCPUs (Intel Xeon).", "r²SCAN+U single point (19 atoms, 320 k-points, spin-polarised): 60 s on 16 vCPUs (AMD EPYC).", "Together these used 2.0 vCPU-hours."]}}